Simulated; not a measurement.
{"formula": "Sc3CS2", "space_group": "C2/m", "property": "optical response and colour of a metal", "method": {"name": "r²SCAN", "program": "dft", "known_error": "In our tests on 21 metals, its reflectance near 633 nm missed the measured one by 4 percentage points in the median, but by 19 to 28 in copper, TiN and AuAl₂, and in an earlier test by 38 in VN."}, "notes": ["The spectrum is that of independent particles, without local fields or spin–orbit coupling. The free electrons' damping isn't calculated, but taken as 0.1 eV. The transitions between bands are smeared by 0.1 eV, and their lifetimes, which would smooth peaks and dips, are left out.", "A reflectance is a flat surface's at normal incidence, and the colour is that of its mirror reflection in daylight. They and ε are means over polarisations. The film is free-standing and has that mean ε, and the sunlight is AM1.5G. The sphere is far smaller than the wavelength, and a value for a range is a mean over photon energy.", "The lowest plasmon is taken as the first energy at which ε₁ rises through zero with an ε₂ under 2, or under 5 if that zero is sharp. The strongest peak of energy loss can lie far higher."], "caution": "The crystal's structure or ground state is in some doubt; see the notes after the results.", "structure": {"cell": {"a": 6.132, "b": 10.614, "c": 6.268, "beta": 109.12}, "sites": [["Sc", "4i", 0.2889, 0, 0.7847], ["Sc", "8j", 0.2466, 0.3194, 0.7825], ["C", "4g", 0, 0.3328, 0], ["S", "2a", 0, 0, 0], ["S", "2d", 0, 0.5, 0.5], ["S", "4h", 0, 0.1606, 0.5]], "relaxed_in": "r²SCAN", "starting_structure": "a guess, made by putting other elements into another crystal's structure, and relaxing or resizing it with learned potentials"}, "values": {"unscreened_plasma_energy_of_free_electrons_eV": 4.0, "least_unscreened_plasma_energy_over_polarisations_eV": 3.42, "polarisation_of_plasmon_and_onset": "in the direction in which the crystal conducts best", "lowest_plasmon_eV": 1.42, "interband_onset_eV": null, "width_of_clear_window_above_plasmon_eV": 0.0, "reflectance_percent": {"450 nm": 32, "550 nm": 30, "633 nm": 20, "650 nm": 19}, "permittivity_at_633_nm": {"ε1": 6.6, "ε2": 1.9}, "interband_ε2": {"0.5 eV": 2.5, "0.75 eV": 0.89, "1 eV": 0.7, "1.25 eV": 1.3, "1.5 eV": 2.2, "2 eV": 1.7, "3 eV": 7.2, "5 eV": 7.6}, "colour_CIELAB": {"L*": 60, "a*": -10, "b*": -5, "C*": 11}, "sunlight_absorbed_by_an_opaque_piece_percent": 62, "daylight_through_a_10_nm_film_percent": 58, "width_of_hyperbolic_range_eV": 0.14, "absorption_of_a_small_sphere_in_water_um2_per_um3": {"400 to 700 nm": 9.4, "700 to 1350 nm": 18}, "mean_interband_ε2_from_800_to_2500_nm": 1.3}, "ground_state": {"method": "r²SCAN", "program": "dft", "energy_above_hull_meV_per_atom": 0, "magnetic_order": "none"}, "notes_on_the_results": {"notes": ["The free electrons' plasma energy is 4.00 eV (4.3 along b, 4.2 along a and 3.4 perpendicular to the ab plane). The plasmon is given for light polarised in the direction in which the crystal conducts best. With the transitions between bands, the lowest plasmon lies at 1.42 eV, where that polarisation's ε₁ rises through zero and ε₂, with the free electrons' part, is 1.9.", "Up to 8 eV, the mean ε₂ of the transitions between bands has local peaks of 8.1 at 2.6 eV and 9.2 at 5.4 eV. For light polarised in the direction in which the crystal conducts best, the ε₂ of the transitions between bands is already over 1 at 0.3 eV, the lowest energy that is looked at, so no onset is given. But it falls under 1 higher up. Counting only energies below 5 eV, it stays there longest from 0.81 eV, and that stretch ends at 1.20 eV. It is over 1 at the plasmon, so no clear window, in which it would stay under 1, opens there.", "At 633 nm, depending on the polarisation, the reflectance runs from 18 to 24%, a contrast of 5 points by the unrounded values.", "Between 0.5 and 5 eV, a small sphere of it in water absorbs with its most prominent peak at 1.22 eV, where its cross-section for each volume is 42 μm² per μm³ and ε is −3.6 + 2.0i for the polarisation that absorbs most. The sphere's plasmon needs ε₁ near −3.5 and a small ε₂.", "From 1.16 eV to 1.30 eV the crystal is hyperbolic: ε₁ is negative for one polarisation and positive for another, and in both larger in size than ε₂. The loss matters least at 1.22 eV, where ε is −3.6 + 2.0i along b and 3.1 + 1.8i perpendicular to the ab plane. Its lower end is set by the positive ε₁, and just beyond it ε is 1.4 + 1.5i perpendicular to the ab plane. Its upper end is set by the negative ε₁, and just beyond it ε is −1.8 + 1.9i along b.", "The remaining notes are on the crystal's structure and ground state.", "Learned potentials relaxed some other structures of this formula and put them higher, and DFT didn't calculate them, so one may still be lower."]}, "run_times": {"this_property": ["r²SCAN single point with independent-particle optics (12 atoms, 288 k-points, 139 bands, k·p interpolation between the k-points): 41 s on 16 vCPUs (AMD EPYC)."]}}